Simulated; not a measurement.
{"property": "how strain changes a hop's barrier", "host": "anatase TiO2", "formula": "TiO2", "defect": "an interstitial In", "symbol": "In_i", "method": "Plane-wave PAW DFT, in a supercell of 162 sites with one k-point away from Γ, Gaussian smearing of 0.01 eV and no symmetry, at 0 K and without vibrations, dispersion or spin–orbit coupling. The starts are the lowest form and the highest saddle of the lowest path for long-range travel that a search with elastic bands had found in r²SCAN, without strain and with an older build. r²SCAN relaxed the atoms to 0.005 eV/Å without strain, and to 0.01 at each strain of the series. The saddle, to twice those forces, came from a minimum-mode search that tested its curvature and order once but not its ends, and was mostly followed by relaxations across that mode and our own Newton steps along it. HSE06 and PBEsol each moved the atoms again, without strain. Each method has its own lattice and elastic constants, and its cutoff's middle is 570 eV in r²SCAN, 510 eV in HSE06 and 510 eV in PBEsol. Each relaxed cell was searched for lower electronic states. A strained one starts from the unstrained structure and magnetic order, so another form may come lower under strain. Dipoles come from the stress less the perfect supercell's, averaged over the defect's own symmetry. Charged formation energies have Kumagai and Oba's correction, with r²SCAN's static permittivity and its slope in the strain. Their dipoles take the band edge's own slope, in place of the program's estimated offset. A barrier is a plain difference of energies.", "known_error": "This kind missed its check against measurements. The main methods missed five measured migration volumes, all small, by 93% of their mean size on average. Only one was in a host with a gap, germanium, where r²SCAN has the right sign but over twice the size. No saddle's anisotropy was checked. A migration volume can depend on the supercell's size, mostly in oxides and Ge. In r²SCAN a larger supercell changed 13 of 77 migration volumes by over 10% and 0.5 Å³, with a median of 19% among those. Ten of them were among the 32 in oxides, and two among the five in Ge.", "definitions": "Strain and stress are positive in tension. The conventional cell's a lies along x and its b in the plane of x and y, and tensors are listed as xx, yy, zz, yz, xz and xy. The elastic dipole is minus the formation energy's slope in the strain, with the atoms' chemical potentials fixed. The relaxation volume is that energy's slope in the pressure, where 1 Å³ is 6.24 meV/GPa. It's the crystal's change of volume at a fixed number of sites. An atom's listed neighbours are only its nearest, and may leave out bonds that are over about a tenth longer. A charged defect's values depend on where its electrons go, and have the Fermi level tied to the valence band's top unless they name the conduction band. Where a strain splits either edge, dipoles and slopes take its mean. The barrier is the saddle's energy over the lowest form's, which needn't lie beside it, and leaves out the defect's formation. The migration dipole is the saddle's less the mean over the lowest form's orientations, and a positive migration volume means that pressure raises the barrier. Under biaxial strain the crystal is a film on the named plane with a free face, and under uniaxial stress a bar along the named direction with free sides, both by linear elasticity. Slopes are for the printed orientation under each equivalent plane or direction. The series takes at each sign the one that lowers the energy most, as if the defect could turn, and does so for the form and the saddle separately, so it gives the easiest copy of this hop, which needn't be enough for long-range travel. The barrier's slopes hold only while a strain splits the lowest form's orientations by less than kT.", "notes": ["This host's static permittivity grows quickly under tension, and its inverse is extrapolated linearly, so charged states' values there are less sure.", "In its lowest form the added In has taken a site of Ti, and the atom between the sites is the Ti that it ousted.", "This charge needn't be the stable one at a given Fermi level.", "The series changes the barrier by more than the margin at which the search met another form. No such rival was strained, so at the larger strains this needn't be the barrier to travel."], "host_crystal": {"space_group": "I4_1/amd", "a_b_c_Å": {"r²SCAN": [3.777, 3.777, 9.581], "HSE06": [3.759, 3.759, 9.586], "PBEsol": [3.77, 3.77, 9.553]}, "volume_per_atom_Å3": {"r²SCAN": 11.39, "HSE06": 11.29, "PBEsol": 11.31}, "bulk_modulus_GPa": {"r²SCAN": 189, "HSE06": 201, "PBEsol": 181}, "elastic_constants_in_r²SCAN_GPa": {"C11": 363, "C12": 159, "C13": 152, "C33": 209, "C44": 51, "C66": 65}, "band_gap_eV": {"r²SCAN": 2.52, "HSE06": 3.71, "PBEsol": 2.1}, "gap_under_pressure_meV_per_GPa": {"r²SCAN": -3.4, "HSE06": -1.3, "PBEsol": -7.5}}, "lowest_form": {"charge": 3, "net_spin_μB": 0, "structure_in_r²SCAN": {"point_group_within_0.1_Å": "m", "in_words": "One In has 6 O at 2.00 to 2.25 Å, and lies on a site of Ti, which in the perfect crystal has 6 neighbours at a mean 1.95 Å. One Ti lies between the sites, with 5 O at 1.83 to 1.91 Å. The host's other largest moves are O by 0.63 Å.", "nearest_atoms_Å": ["Ti -1.01 0.01 1.04", "In 1.01 -0.01 -1.04", "O -1.09 0.00 -0.79", "O -1.03 1.75 1.72", "O -1.02 -1.75 1.73", "O 0.87 0.00 1.21", "O -2.92 0.00 1.11", "O 2.95 0.01 -1.55", "O 0.96 -2.02 -0.47", "O 0.95 2.00 -0.47", "O 0.80 0.01 -3.13"]}, "Bader_charges_and_volumes_in_r²SCAN": "In +2.05 e and 11.2 Å³; Ti +2.25 e and 7.0 Å³; the perfect host's O -1.19 e and 13.6 Å³; the perfect host's Ti +2.37 e and 6.9 Å³", "elastic_dipole_eV": {"r²SCAN": [35.7, 35.6, 26.6, 0.0, -2.9, 0.0], "HSE06": [37.0, 36.9, 28.3, 0.0, -3.1, 0.0], "PBEsol": [34.4, 34.5, 25.9, 0.0, -2.8, 0.0]}, "relaxation_volume_Å3": {"r²SCAN": 25.1, "HSE06": 25.2, "PBEsol": 25.2}, "relaxation_volume_with_the_Fermi_level_at_the_conduction_band_Å3": {"r²SCAN": 23.5, "HSE06": 24.6, "PBEsol": 21.6}}, "saddle": {"charge": 3, "net_spin_μB": 0, "structure_in_r²SCAN": {"point_group_within_0.1_Å": "2/m", "in_words": "One In lies between the sites, with 6 O at 2.02 to 2.17 Å and 4 Ti at 2.73 to 2.75 Å. The host's other largest moves are Ti by 0.32 Å, Ti by 0.32 Å, Ti by 0.31 Å and Ti by 0.31 Å.", "nearest_atoms_Å": ["In 0.00 0.00 0.00", "O 0.00 -1.15 1.67", "O 0.00 1.15 -1.67", "O 1.80 -0.92 -0.78", "O -1.80 0.92 0.78", "O 1.80 0.92 0.78", "O -1.80 -0.92 -0.78", "Ti 2.13 1.08 -1.33", "Ti 2.15 -1.07 1.33", "Ti -2.13 -1.08 1.33", "Ti -2.15 1.07 -1.33"]}, "Bader_charges_and_volumes_in_r²SCAN": "In +1.92 e and 10.8 Å³", "elastic_dipole_eV": {"r²SCAN": [37.5, 16.1, 21.2, -1.4, 0.0, 0.0], "HSE06": [38.4, 17.2, 21.6, -1.4, 0.0, 0.0], "PBEsol": [35.8, 15.8, 20.7, -1.2, 0.0, 0.0]}, "relaxation_volume_Å3": {"r²SCAN": 19.5, "HSE06": 19.1, "PBEsol": 19.7}, "relaxation_volume_with_the_Fermi_level_at_the_conduction_band_Å3": {"r²SCAN": 17.9, "HSE06": 18.5, "PBEsol": 16.0}}, "hop": {"largest_moves_between_its_ends": "In by (0.0, -1.9, -1.3) Å", "barrier_eV": {"r²SCAN": 0.9, "HSE06": 0.97, "PBEsol": 0.82}, "migration_dipole_eV": {"r²SCAN": [1.8, -19.6, -5.5, -1.4, 0.0, 0.0], "HSE06": [1.4, -19.8, -6.7, -1.4, 0.0, 0.0], "PBEsol": [1.3, -18.6, -5.2, -1.2, 0.0, 0.0]}, "migration_volume_Å3": {"r²SCAN": -5.6, "HSE06": -6.1, "PBEsol": -5.5}, "slopes_of_the_barrier": {"meV_per_%_of_biaxial_strain": {"(0 0 1)": {"r²SCAN": 98, "HSE06": 90, "PBEsol": 93}}, "meV_per_%_of_strain_under_uniaxial_stress": {"[1 0 0]": {"r²SCAN": -87, "HSE06": -92, "PBEsol": -78}, "[0 1 0]": {"r²SCAN": 167, "HSE06": 164, "PBEsol": 155}}}, "classical_rates_with_an_assumed_prefactor_of_1e13_per_s": {"at_400_°C": {"log10_of_hops_per_s": {"r²SCAN": 6.2, "HSE06": 5.8, "PBEsol": 6.9}, "factor_at_1_GPa_of_pressure": {"r²SCAN": 1.8, "HSE06": 1.9, "PBEsol": 1.8}, "range_of_the_methods_in_decades": 1.1}}}, "agreement_of_the_methods": "Each of the defect's volumes and slopes has 3 methods. Of the 8 that aren't close to zero, they agree on every sign, and their range is a median 9% of the largest size.", "series_in_r²SCAN": {"hydrostatic_pressure": {"volume_change_%": [-1.5, 0.0, 1.5], "pressure_GPa": [2.9, 0.0, -2.78], "lowest_form": {"mean_distance_from_In_to_its_5_nearest_O_Å": [2.069, 2.079, 2.089]}, "saddle": {"mean_distance_from_In_to_its_6_nearest_O_Å": [2.113, 2.119, 2.125]}, "barrier_eV": [0.806, 0.902, 1.005]}, "biaxial_strain_on_(0 0 1)": {"strain_%": [-2.0, -1.0, 0.0, 1.0, 2.0], "stress_GPa": [-5.89, -2.97, 0.0, 3.04, 6.17], "volume_change_per_unit_strain": 0.54, "lowest_form": {"mean_distance_from_In_to_its_5_nearest_O_Å": [2.057, 2.067, 2.079, 2.091, 2.104]}, "saddle": {"mean_distance_from_In_to_its_6_nearest_O_Å": [2.11, 2.114, 2.119, 2.124, 2.129]}, "barrier_eV": [0.725, 0.806, 0.902, 1.001, 1.096]}, "uniaxial_stress_along_[1 0 0]_unless_another_is_named": {"strain_%": [-1.0, 0.0, 1.0], "stress_GPa": [-2.46, 0.0, 2.42], "volume_change_per_unit_strain": 0.22, "lowest_form": {"direction": ["[0 1 0]", null, "[1 0 0]"], "mean_distance_from_In_to_its_5_nearest_O_Å": [2.073, 2.079, 2.082]}, "saddle": {"direction": ["[0 1 0]", null, "[1 0 0]"], "mean_distance_from_In_to_its_6_nearest_O_Å": [2.119, 2.119, 2.123]}, "barrier_eV": [0.731, 0.902, 0.819]}}, "run_times": ["r²SCAN relaxation and search for lower states of the perfect supercell, in the DFT code (162 atoms): 199 s on 8 vCPUs (AMD EPYC).", "r²SCAN relaxation and search for lower states, in the DFT code (163 atoms): 730 s on 8 vCPUs (Intel Xeon).", "r²SCAN relaxations and searches for lower states under strain of the perfect supercell, in the DFT code, 4 runs (162 atoms): 384 to 749 s each on 8 vCPUs (AMD EPYC).", "r²SCAN relaxations and searches for lower states under strain, in the DFT code (163 atoms): 2,405 s on 8 vCPUs (Intel Xeon).", "r²SCAN saddle search and search for lower states, in the DFT code (163 atoms): 1,150 s on 8 vCPUs (Intel Xeon).", "r²SCAN saddle searches and searches for lower states under strain, in the DFT code (163 atoms): 2,356 s on 8 vCPUs (Intel Xeon).", "HSE06 relaxation and search for lower states of the perfect supercell, in the DFT code (162 atoms): 39 s on one H200.", "HSE06 relaxation and search for lower states, in the DFT code (163 atoms): 40 s on one H100.", "HSE06 saddle search and search for lower states, in the DFT code (163 atoms): 37 s on one H100.", "PBEsol relaxation and search for lower states of the perfect supercell, in the DFT code (162 atoms): 100 s on 8 vCPUs (AMD EPYC).", "PBEsol relaxation and search for lower states, in the DFT code (163 atoms): 143 s on 8 vCPUs (Intel Xeon).", "PBEsol saddle search and search for lower states, in the DFT code (163 atoms): 142 s on 8 vCPUs (Intel Xeon)."]}